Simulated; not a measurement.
{"material": "amorphous Al₀.₈Sn₀.₂O₁.₆ on GaN", "family": "amorphous insulators on GaN and silicon carbide", "design": {"channel": "GaN", "host": "Al", "guest": "Sn", "share": 0.2, "nitrogen": 0}, "what": "one periodic stack of amorphous Al₀.₈Sn₀.₂O₁.₆ and GaN(0001), with two interfaces", "formula": "Al40Ga120Sn10H18N120O89", "method": "Quenched from the melt with the learned potential PET-MAD, and partly relaxed in r²SCAN with the channel's inner planes held. The barriers use this stack's line-up, HSE06 edges for the channel, and dielectric-dependent PBE0 edges for the vibrating glass. The channel is two mirrored halves, whose backs are capped with hydrogen and face each other across a gap.", "check_against_measurements": {"summary": "Barriers for holes were compared with 18 photoemission values from three groups, mostly of simple oxides on GaN. A change of insulator within one group's values was 0.63 eV off, against 1.03 eV for predicting no change, but among the metal oxides alone it was hardly better than predicting no change. Barriers for electrons failed the same check (1.6 eV off, no better than no change), and oxynitrides, the interface's own dipole and the other properties are unchecked.", "properties": {"barrier for holes": {"bar": "missed, with an error in a change of 0.63 eV, where 0.5 was allowed and predicting no change gives 1.03", "least_change_taken_as_resolved": "0.65 eV"}}, "failed": {"barrier for electrons": "an error in a change of 1.63 eV, against a bar of 0.50 and 1.60 for predicting no change"}}, "known_limit": "Against 12 measured cases on GaN and SiC, ten of this method's conduction edges were within about 0.8 eV, as often high as low. MgO's was about 3 eV too low, and that of an oxide of Al and Ti 1.5 eV too high. So a change in the barrier for electrons between insulators was no better than predicting none.", "caveats": ["By our own rule, a cell is partly crystallised if its cations' strongest Bragg peak is over half a perfect crystal's. Glassy ones have 0.15 to 0.4 of it, and some lie between.", "The hybrid's gaps of these glasses can miss those of real films by about 2 eV either way. Silica's is 9.9 eV against a measured 8.9 (Afanas'ev and Stesmans, 2000), and MgO's barriers on GaN are 2.3 eV for holes and 0.1 for electrons, against a measured 1.2 and 2.8 (Supardan and colleagues, 2019)."], "against_photoemission": "This very pair wasn't compared. In the check's Al₂O₃ on GaN, the insulator's conduction edge over the channel's valence edge is 0.13 eV above the median of 3 series of measurements (whose values span 0.8 eV), and the barrier for holes is within 0.1 eV of the median of 2 series of measurements (whose values span 0.8 eV). This design may miss by another amount.", "quench_ps": 13.8, "partly_crystallised": false, "strongest_bragg_peak_of_the_cations": 0.278, "barriers_ev": {"electrons": 0.518, "holes": 1.814}, "r2scan_gap_at_one_k_point_ev": 2.053, "largest_force_left_ev_angstrom": 0.095, "structure_from_learned_potential": {"lattice_angstrom": [[9.567, 5.524, 0.0], [-9.567, 5.524, 0.0], [0.0, 0.0, 46.959]], "sites_fractional": [["Ga", 0.9975, 0.495, 0.5982], ["Ga", 0.163, 0.8257, 0.5985], ["Ga", 0.0002, 0.995, 0.6001], ["Ga", 0.1722, 0.3368, 0.5962], ["Ga", 0.3369, 0.6682, 0.5967], ["Ga", 0.338, 0.1736, 0.6001], ["Ga", 0.5011, 0.5001, 0.5961], ["Ga", 0.663, 0.8336, 0.5984], ["Ga", 0.5042, 0.0015, 0.5972], ["Ga", 0.6671, 0.3272, 0.5965], ["Ga", 0.8336, 0.6673, 0.593], ["Ga", 0.8423, 0.166, 0.5999], ["N", 0.1657, 0.6614, 0.5843], ["N", 0.3321, 0.9999, 0.5864], ["N", 0.1654, 0.1641, 0.5855], ["N", 0.3372, 0.5019, 0.5826], ["N", 0.5004, 0.8347, 0.5829], ["N", 0.5048, 0.3351, 0.5833], ["N", 0.6648, 0.6687, 0.5826], ["N", 0.835, 0.9974, 0.5856], ["N", 0.6749, 0.1649, 0.5837], ["N", 0.8335, 0.4973, 0.5835], ["N", 0.0042, 0.836, 0.5831], ["N", 0.0015, 0.3315, 0.5837], ["Ga", 0.1663, 0.6658, 0.5426], ["Ga", 0.333, 0.0002, 0.5435], ["Ga", 0.1663, 0.1657, 0.5432], ["Ga", 0.3339, 0.5005, 0.5417], ["Ga", 0.5005, 0.8336, 0.542], ["Ga", 0.5005, 0.3335, 0.5421], ["Ga", 0.6655, 0.6672, 0.5417], ["Ga", 0.8337, 0.9998, 0.5433], ["Ga", 0.6685, 0.1662, 0.5424], ["Ga", 0.8335, 0.4988, 0.542], ["Ga", 0.0016, 0.8352, 0.5419], ["Ga", 0.9995, 0.3327, 0.5424], ["N", 0.0, 0.5, 0.5286], ["N", 0.1667, 0.8333, 0.5286], ["N", 0.0, 0.0, 0.5286], ["N", 0.1667, 0.3333, 0.5286], ["N", 0.3333, 0.6667, 0.5286], ["N", 0.3333, 0.1667, 0.5286], ["N", 0.5, 0.5, 0.5286], ["N", 0.6667, 0.8333, 0.5286], ["N", 0.5, 0.0, 0.5286], ["N", 0.6667, 0.3333, 0.5286], ["N", 0.8333, 0.6667, 0.5286], ["N", 0.8333, 0.1667, 0.5286], ["Ga", 0.0, 0.5, 0.4869], ["Ga", 0.1667, 0.8333, 0.4869], ["Ga", 0.0, 0.0, 0.4869], ["Ga", 0.1667, 0.3333, 0.4869], ["Ga", 0.3333, 0.6667, 0.4869], ["Ga", 0.3333, 0.1667, 0.4869], ["Ga", 0.5, 0.5, 0.4869], ["Ga", 0.6667, 0.8333, 0.4869], ["Ga", 0.5, 0.0, 0.4869], ["Ga", 0.6667, 0.3333, 0.4869], ["Ga", 0.8333, 0.6667, 0.4869], ["Ga", 0.8333, 0.1667, 0.4869], ["N", 0.1667, 0.6667, 0.4732], ["N", 0.3333, 1.0, 0.4732], ["N", 0.1667, 0.1667, 0.4732], ["N", 0.3333, 0.5, 0.4732], ["N", 0.5, 0.8333, 0.4732], ["N", 0.5, 0.3333, 0.4732], ["N", 0.6667, 0.6667, 0.4732], ["N", 0.8333, 1.0, 0.4732], ["N", 0.6667, 0.1667, 0.4732], ["N", 0.8333, 0.5, 0.4732], ["N", 0.0, 0.8333, 0.4732], ["N", 1.0, 0.3333, 0.4732], ["Ga", 0.1667, 0.6667, 0.4316], ["Ga", 0.3333, 1.0, 0.4316], ["Ga", 0.1667, 0.1667, 0.4316], ["Ga", 0.3333, 0.5, 0.4316], ["Ga", 0.5, 0.8333, 0.4316], ["Ga", 0.5, 0.3333, 0.4316], ["Ga", 0.6667, 0.6667, 0.4316], ["Ga", 0.8333, 1.0, 0.4316], ["Ga", 0.6667, 0.1667, 0.4316], ["Ga", 0.8333, 0.5, 0.4316], ["Ga", 0.0, 0.8333, 0.4316], ["Ga", 1.0, 0.3333, 0.4316], ["N", 0.0, 0.5, 0.4179], ["N", 0.1667, 0.8333, 0.4179], ["N", 0.0, 0.0, 0.4179], ["N", 0.1667, 0.3333, 0.4179], ["N", 0.3333, 0.6667, 0.4179], ["N", 0.3333, 0.1667, 0.4179], ["N", 0.5, 0.5, 0.4179], ["N", 0.6667, 0.8333, 0.4179], ["N", 0.5, 0.0, 0.4179], ["N", 0.6667, 0.3333, 0.4179], ["N", 0.8333, 0.6667, 0.4179], ["N", 0.8333, 0.1667, 0.4179], ["Ga", 0.0, 0.5, 0.3763], ["Ga", 0.1667, 0.8333, 0.3763], ["Ga", 0.0, 0.0, 0.3763], ["Ga", 0.1667, 0.3333, 0.3763], ["Ga", 0.3333, 0.6667, 0.3763], ["Ga", 0.3333, 0.1667, 0.3763], ["Ga", 0.5, 0.5, 0.3763], ["Ga", 0.6667, 0.8333, 0.3763], ["Ga", 0.5, 0.0, 0.3763], ["Ga", 0.6667, 0.3333, 0.3763], ["Ga", 0.8333, 0.6667, 0.3763], ["Ga", 0.8333, 0.1667, 0.3763], ["N", 0.1667, 0.6667, 0.3626], ["N", 0.3333, 1.0, 0.3626], ["N", 0.1667, 0.1667, 0.3626], ["N", 0.3333, 0.5, 0.3626], ["N", 0.5, 0.8333, 0.3626], ["N", 0.5, 0.3333, 0.3626], ["N", 0.6667, 0.6667, 0.3626], ["N", 0.8333, 1.0, 0.3626], ["N", 0.6667, 0.1667, 0.3626], ["N", 0.8333, 0.5, 0.3626], ["N", 0.0, 0.8333, 0.3626], ["N", 1.0, 0.3333, 0.3626], ["H", 0.3333, 1.0, 0.3409], ["H", 0.1667, 0.1667, 0.3409], ["H", 0.3333, 0.5, 0.3409], ["H", 0.5, 0.8333, 0.3409], ["H", 0.6667, 0.6667, 0.3409], ["H", 0.6667, 0.1667, 0.3409], ["H", 0.8333, 0.5, 0.3409], ["H", 0.0, 0.8333, 0.3409], ["H", 1.0, 0.3333, 0.3409], ["Ga", 0.9996, 0.5, 0.999], ["Ga", 0.1683, 0.8306, 0.0016], ["Ga", 0.0028, 0.9978, 0.0008], ["Ga", 0.1718, 0.3357, 0.001], ["Ga", 0.3353, 0.6679, 0.0008], ["Ga", 0.338, 0.1649, 0.0006], ["Ga", 0.4992, 0.496, 0.9997], ["Ga", 0.661, 0.8271, 0.0005], ["Ga", 0.5083, 0.0018, 0.0003], ["Ga", 0.6722, 0.3311, 0.9979], ["Ga", 0.8327, 0.6641, 0.0003], ["Ga", 0.8354, 0.1614, 0.9987], ["N", 0.1659, 0.6632, 0.0141], ["N", 0.3382, 0.9971, 0.014], ["N", 0.1697, 0.1669, 0.0142], ["N", 0.336, 0.5011, 0.0137], ["N", 0.4998, 0.8327, 0.015], ["N", 0.5051, 0.3323, 0.0128], ["N", 0.6639, 0.6625, 0.0145], ["N", 0.8329, 0.994, 0.0129], ["N", 0.674, 0.1682, 0.0137], ["N", 0.8338, 0.4973, 0.0134], ["N", 0.0013, 0.8318, 0.014], ["N", 0.0009, 0.3322, 0.0125], ["Ga", 0.1663, 0.6658, 0.0554], ["Ga", 0.3345, 0.9996, 0.0553], ["Ga", 0.1673, 0.1668, 0.0554], ["Ga", 0.3342, 0.5005, 0.0553], ["Ga", 0.5001, 0.8335, 0.0557], ["Ga", 0.5015, 0.3336, 0.0547], ["Ga", 0.6662, 0.6661, 0.0553], ["Ga", 0.833, 0.9992, 0.0549], ["Ga", 0.6679, 0.1674, 0.0549], ["Ga", 0.8331, 0.4991, 0.0548], ["Ga", 0.9998, 0.833, 0.0554], ["Ga", 0.9997, 0.3333, 0.0546], ["N", 0.0, 0.5, 0.0689], ["N", 0.1667, 0.8333, 0.0689], ["N", 0.0, 0.0, 0.0689], ["N", 0.1667, 0.3333, 0.0689], ["N", 0.3333, 0.6667, 0.0689], ["N", 0.3333, 0.1667, 0.0689], ["N", 0.5, 0.5, 0.0689], ["N", 0.6667, 0.8333, 0.0689], ["N", 0.5, 0.0, 0.0689], ["N", 0.6667, 0.3333, 0.0689], ["N", 0.8333, 0.6667, 0.0689], ["N", 0.8333, 0.1667, 0.0689], ["Ga", 0.0, 0.5, 0.1106], ["Ga", 0.1667, 0.8333, 0.1106], ["Ga", 0.0, 0.0, 0.1106], ["Ga", 0.1667, 0.3333, 0.1106], ["Ga", 0.3333, 0.6667, 0.1106], ["Ga", 0.3333, 0.1667, 0.1106], ["Ga", 0.5, 0.5, 0.1106], ["Ga", 0.6667, 0.8333, 0.1106], ["Ga", 0.5, 0.0, 0.1106], ["Ga", 0.6667, 0.3333, 0.1106], ["Ga", 0.8333, 0.6667, 0.1106], ["Ga", 0.8333, 0.1667, 0.1106], ["N", 0.1667, 0.6667, 0.1242], ["N", 0.3333, 1.0, 0.1242], ["N", 0.1667, 0.1667, 0.1242], ["N", 0.3333, 0.5, 0.1242], ["N", 0.5, 0.8333, 0.1242], ["N", 0.5, 0.3333, 0.1242], ["N", 0.6667, 0.6667, 0.1242], ["N", 0.8333, 1.0, 0.1242], ["N", 0.6667, 0.1667, 0.1242], ["N", 0.8333, 0.5, 0.1242], ["N", 0.0, 0.8333, 0.1242], ["N", 1.0, 0.3333, 0.1242], ["Ga", 0.1667, 0.6667, 0.1659], ["Ga", 0.3333, 1.0, 0.1659], ["Ga", 0.1667, 0.1667, 0.1659], ["Ga", 0.3333, 0.5, 0.1659], ["Ga", 0.5, 0.8333, 0.1659], ["Ga", 0.5, 0.3333, 0.1659], ["Ga", 0.6667, 0.6667, 0.1659], ["Ga", 0.8333, 1.0, 0.1659], ["Ga", 0.6667, 0.1667, 0.1659], ["Ga", 0.8333, 0.5, 0.1659], ["Ga", 0.0, 0.8333, 0.1659], ["Ga", 1.0, 0.3333, 0.1659], ["N", 0.0, 0.5, 0.1796], ["N", 0.1667, 0.8333, 0.1796], ["N", 0.0, 0.0, 0.1796], ["N", 0.1667, 0.3333, 0.1796], ["N", 0.3333, 0.6667, 0.1796], ["N", 0.3333, 0.1667, 0.1796], ["N", 0.5, 0.5, 0.1796], ["N", 0.6667, 0.8333, 0.1796], ["N", 0.5, 0.0, 0.1796], ["N", 0.6667, 0.3333, 0.1796], ["N", 0.8333, 0.6667, 0.1796], ["N", 0.8333, 0.1667, 0.1796], ["Ga", 0.0, 0.5, 0.2212], ["Ga", 0.1667, 0.8333, 0.2212], ["Ga", 0.0, 0.0, 0.2212], ["Ga", 0.1667, 0.3333, 0.2212], ["Ga", 0.3333, 0.6667, 0.2212], ["Ga", 0.3333, 0.1667, 0.2212], ["Ga", 0.5, 0.5, 0.2212], ["Ga", 0.6667, 0.8333, 0.2212], ["Ga", 0.5, 0.0, 0.2212], ["Ga", 0.6667, 0.3333, 0.2212], ["Ga", 0.8333, 0.6667, 0.2212], ["Ga", 0.8333, 0.1667, 0.2212], ["N", 0.1667, 0.6667, 0.2349], ["N", 0.3333, 1.0, 0.2349], ["N", 0.1667, 0.1667, 0.2349], ["N", 0.3333, 0.5, 0.2349], ["N", 0.5, 0.8333, 0.2349], ["N", 0.5, 0.3333, 0.2349], ["N", 0.6667, 0.6667, 0.2349], ["N", 0.8333, 1.0, 0.2349], ["N", 0.6667, 0.1667, 0.2349], ["N", 0.8333, 0.5, 0.2349], ["N", 0.0, 0.8333, 0.2349], ["N", 1.0, 0.3333, 0.2349], ["H", 0.3333, 1.0, 0.2566], ["H", 0.1667, 0.1667, 0.2566], ["H", 0.3333, 0.5, 0.2566], ["H", 0.5, 0.8333, 0.2566], ["H", 0.6667, 0.6667, 0.2566], ["H", 0.6667, 0.1667, 0.2566], ["H", 0.8333, 0.5, 0.2566], ["H", 0.0, 0.8333, 0.2566], ["H", 1.0, 0.3333, 0.2566], ["Al", 0.1628, 0.5827, 0.8789], ["O", 0.3375, 0.7042, 0.8672], ["O", 0.0173, 0.5387, 0.9601], ["O", 0.632, 0.0363, 0.7885], ["Sn", 0.758, 0.2133, 0.8172], ["Al", 0.9633, 0.7909, 0.6561], ["O", 0.6888, 0.6937, 0.9134], ["O", 0.6556, 0.5764, 0.8146], ["Al", 0.7301, 0.029, 0.7084], ["O", 0.6116, 0.7781, 0.9624], ["Al", 0.4955, 0.4681, 0.8322], ["O", 0.091, 0.4043, 0.8753], ["Al", 0.4983, 0.839, 0.9439], ["O", 0.6071, 0.3994, 0.7745], ["O", 0.6542, 0.4706, 0.6697], ["O", 0.6844, 0.3074, 0.9587], ["O", 0.7785, 0.7585, 0.7703], ["O", 0.7945, 0.7476, 0.6774], ["O", 0.7172, 0.4376, 0.7226], ["O", 0.1631, 0.8375, 0.9616], ["Al", 0.6735, 0.6752, 0.6489], ["Sn", 0.3223, 0.3881, 0.9283], ["Al", 0.4531, 0.9932, 0.7995], ["Al", 0.6952, 0.115, 0.935], ["O", 0.1032, 0.9059, 0.7596], ["O", 0.3202, 0.5316, 0.7271], ["O", 0.6379, 0.6374, 0.7196], ["O", 0.9164, 0.961, 0.8948], ["O", 0.6508, 0.9428, 0.9181], ["O", 0.2816, 0.9457, 0.8183], ["O", 0.4949, 0.493, 0.9592], ["O", 0.8414, 0.2624, 0.9143], ["O", 0.5549, 0.1699, 0.8195], ["O", 0.1078, 0.6728, 0.8517], ["O", 0.3615, 0.2366, 0.6358], ["Al", 0.7915, 0.8177, 0.7122], ["O", 0.1768, 0.1227, 0.8612], ["O", 0.0994, 0.6184, 0.9117], ["Al", 0.3752, 0.9951, 0.906], ["O", 0.3332, 0.6966, 0.9621], ["Sn", 0.2207, 0.3129, 0.714], ["O", 0.0829, 0.3222, 0.74], ["O", 0.3578, 0.6942, 0.6359], ["O", 0.1352, 0.5778, 0.7811], ["O", 0.9046, 0.1747, 0.6394], ["O", 0.668, 0.2985, 0.6355], ["Al", 0.4506, 0.6276, 0.8706], ["O", 0.8872, 0.0503, 0.7639], ["O", 0.9488, 0.8522, 0.8173], ["O", 0.3998, 0.8202, 0.8138], ["O", 0.4064, 0.0972, 0.7748], ["Al", 0.0335, 0.3511, 0.6549], ["O", 0.2684, 0.206, 0.7392], ["O", 0.8995, 0.6228, 0.7805], ["O", 0.8605, 0.1468, 0.9593], ["O", 0.9058, 0.7531, 0.7223], ["O", 0.957, 0.4481, 0.637], ["Al", 0.9114, 0.304, 0.8777], ["O", 0.1863, 0.3938, 0.6336], ["O", 0.3719, 0.3874, 0.6836], ["O", 0.9909, 0.9671, 0.6411], ["O", 0.9251, 0.6055, 0.6752], ["Al", 0.4671, 0.711, 0.8053], ["O", 0.6162, 0.0089, 0.6818], ["O", 0.6418, 0.7785, 0.8675], ["O", 0.5074, 0.5362, 0.6359], ["Sn", 0.7671, 0.7642, 0.8361], ["O", 0.7076, 0.4574, 0.9152], ["Al", 0.1844, 0.0012, 0.9492], ["Al", 0.6549, 0.6523, 0.9495], ["Al", 0.7373, 0.867, 0.8995], ["O", 0.5377, 0.0061, 0.6352], ["Al", 0.0906, 0.8243, 0.723], ["O", 0.5667, 0.0014, 0.9634], ["O", 0.1721, 0.3329, 0.9611], ["O", 0.4976, 0.7177, 0.7673], ["Al", 0.0255, 0.1721, 0.9468], ["Sn", 0.7005, 0.8967, 0.7729], ["O", 0.7844, 0.3001, 0.6811], ["Al", 0.9546, 0.0766, 0.6634], ["Sn", 0.3184, 0.1007, 0.8438], ["O", 0.1277, 0.2079, 0.9156], ["O", 0.4777, 0.7039, 0.6849], ["O", 0.5444, 0.1336, 0.9169], ["O", 0.899, 0.296, 0.7868], ["Sn", 0.3465, 0.5334, 0.6597], ["O", 0.3616, 0.974, 0.8685], ["O", 0.8616, 0.9942, 0.6952], ["Sn", 0.8936, 0.4663, 0.9245], ["Al", 0.9158, 0.2163, 0.7556], ["Al", 0.9556, 0.808, 0.7814], ["O", 0.7781, 0.1755, 0.7299], ["O", 0.6531, 0.8277, 0.8133], ["Al", 0.6838, 0.5642, 0.8898], ["Al", 0.9209, 0.5656, 0.85], ["Al", 0.476, 0.3216, 0.664], ["O", 0.5307, 0.5026, 0.8686], ["O", 0.1147, 0.8781, 0.6834], ["Al", 0.8032, 0.4401, 0.6574], ["O", 0.0405, 0.0257, 0.961], ["Al", 0.7957, 0.3415, 0.719], ["Al", 0.6172, 0.1507, 0.6615], ["O", 0.8182, 0.6781, 0.6311], ["O", 0.659, 0.8693, 0.7281], ["Al", 0.7509, 0.5797, 0.7025], ["O", 0.3564, 0.8467, 0.9233], ["O", 0.4662, 0.1578, 0.6778], ["O", 0.4175, 0.5739, 0.8304], ["O", 0.4303, 0.3063, 0.914], ["Al", 0.5628, 0.2921, 0.9308], ["O", 0.3395, 0.8516, 0.6736], ["O", 0.6464, 0.8189, 0.6381], ["O", 0.8104, 0.1724, 0.8534], ["O", 0.8805, 0.4498, 0.8788], ["O", 0.2829, 0.9694, 0.7224], ["Al", 0.7182, 0.5743, 0.7784], ["Al", 0.2889, 0.8103, 0.8439], ["O", 0.3375, 0.1441, 0.9623], ["Al", 0.503, 0.6764, 0.7248], ["O", 0.4085, 0.2891, 0.8212], ["Al", 0.9488, 0.4887, 0.7844], ["Al", 0.3172, 0.9896, 0.6863], ["O", 0.8197, 0.6445, 0.863], ["Al", 0.5008, 0.8508, 0.6585], ["O", 0.8025, 0.6579, 0.9629], ["O", 0.1539, 0.5094, 0.6775], ["O", 0.1384, 0.6887, 0.7175], ["Sn", 0.1415, 0.6861, 0.6723], ["Al", 0.1986, 0.712, 0.9426], ["Sn", 0.1481, 0.5387, 0.741], ["Al", 0.0978, 0.0621, 0.8938], ["O", 0.2078, 0.9994, 0.9122], ["O", 0.074, 0.2404, 0.6807], ["O", 0.8625, 0.4436, 0.8209], ["O", 0.0987, 0.7672, 0.6355], ["O", 0.3676, 0.5542, 0.9051], ["Al", 0.268, 0.0589, 0.7511], ["O", 0.9352, 0.4377, 0.7437], ["Al", 0.502, 0.2575, 0.793]]}, "structure_after_r2scan": {"lattice_angstrom": [[9.567, 5.524, 0.0], [-9.567, 5.524, 0.0], [0.0, 0.0, 46.959]], "sites_fractional": [["Ga", 0.9956, 0.4959, 0.598], ["Ga", 0.1613, 0.8269, 0.5985], ["Ga", 0.9986, 0.9961, 0.5999], ["Ga", 0.1704, 0.338, 0.5963], ["Ga", 0.3352, 0.6698, 0.5966], ["Ga", 0.3361, 0.1747, 0.6], ["Ga", 0.499, 0.5008, 0.596], ["Ga", 0.6615, 0.8337, 0.5985], ["Ga", 0.503, 0.0026, 0.597], ["Ga", 0.6655, 0.3283, 0.5964], ["Ga", 0.8319, 0.6683, 0.593], ["Ga", 0.8406, 0.1666, 0.5996], ["N", 0.164, 0.6626, 0.5843], ["N", 0.3308, 0.0008, 0.5863], ["N", 0.1638, 0.1654, 0.5855], ["N", 0.3355, 0.5032, 0.5827], ["N", 0.4997, 0.8356, 0.583], ["N", 0.5032, 0.336, 0.5833], ["N", 0.6631, 0.6691, 0.5826], ["N", 0.8333, 0.9978, 0.5856], ["N", 0.6738, 0.1663, 0.5837], ["N", 0.832, 0.4986, 0.5835], ["N", 0.0024, 0.8368, 0.5832], ["N", 1.0, 0.3325, 0.5837], ["Ga", 0.1661, 0.6659, 0.5425], ["Ga", 0.3328, 0.0003, 0.5434], ["Ga", 0.1661, 0.1659, 0.5432], ["Ga", 0.3337, 0.5006, 0.5417], ["Ga", 0.5005, 0.8337, 0.542], ["Ga", 0.5004, 0.3336, 0.5421], ["Ga", 0.6653, 0.6673, 0.5417], ["Ga", 0.8335, 0.9998, 0.5433], ["Ga", 0.6684, 0.1664, 0.5423], ["Ga", 0.8333, 0.499, 0.542], ["Ga", 0.0015, 0.8353, 0.542], ["Ga", 0.9994, 0.3328, 0.5424], ["N", 0.0, 0.5, 0.5286], ["N", 0.1667, 0.8333, 0.5286], ["N", 0.0, 0.0, 0.5286], ["N", 0.1667, 0.3333, 0.5286], ["N", 0.3333, 0.6667, 0.5286], ["N", 0.3333, 0.1667, 0.5286], ["N", 0.5, 0.5, 0.5286], ["N", 0.6667, 0.8333, 0.5286], ["N", 0.5, 0.0, 0.5286], ["N", 0.6667, 0.3333, 0.5286], ["N", 0.8333, 0.6667, 0.5286], ["N", 0.8333, 0.1667, 0.5286], ["Ga", 0.0, 0.5, 0.4869], ["Ga", 0.1667, 0.8333, 0.4869], ["Ga", 0.0, 0.0, 0.4869], ["Ga", 0.1667, 0.3333, 0.4869], ["Ga", 0.3333, 0.6667, 0.4869], ["Ga", 0.3333, 0.1667, 0.4869], ["Ga", 0.5, 0.5, 0.4869], ["Ga", 0.6667, 0.8333, 0.4869], ["Ga", 0.5, 0.0, 0.4869], ["Ga", 0.6667, 0.3333, 0.4869], ["Ga", 0.8333, 0.6667, 0.4869], ["Ga", 0.8333, 0.1667, 0.4869], ["N", 0.1667, 0.6667, 0.4732], ["N", 0.3333, 1.0, 0.4732], ["N", 0.1667, 0.1667, 0.4732], ["N", 0.3333, 0.5, 0.4732], ["N", 0.5, 0.8333, 0.4732], ["N", 0.5, 0.3333, 0.4732], ["N", 0.6667, 0.6667, 0.4732], ["N", 0.8333, 1.0, 0.4732], ["N", 0.6667, 0.1667, 0.4732], ["N", 0.8333, 0.5, 0.4732], ["N", 0.0, 0.8333, 0.4732], ["N", 1.0, 0.3333, 0.4732], ["Ga", 0.1667, 0.6667, 0.4316], ["Ga", 0.3333, 1.0, 0.4316], ["Ga", 0.1667, 0.1667, 0.4316], ["Ga", 0.3333, 0.5, 0.4316], ["Ga", 0.5, 0.8333, 0.4316], ["Ga", 0.5, 0.3333, 0.4316], ["Ga", 0.6667, 0.6667, 0.4316], ["Ga", 0.8333, 1.0, 0.4316], ["Ga", 0.6667, 0.1667, 0.4316], ["Ga", 0.8333, 0.5, 0.4316], ["Ga", 0.0, 0.8333, 0.4316], ["Ga", 1.0, 0.3333, 0.4316], ["N", 0.0, 0.5, 0.4179], ["N", 0.1667, 0.8333, 0.4179], ["N", 0.0, 0.0, 0.4179], ["N", 0.1667, 0.3333, 0.4179], ["N", 0.3333, 0.6667, 0.4179], ["N", 0.3333, 0.1667, 0.4179], ["N", 0.5, 0.5, 0.4179], ["N", 0.6667, 0.8333, 0.4179], ["N", 0.5, 0.0, 0.4179], ["N", 0.6667, 0.3333, 0.4179], ["N", 0.8333, 0.6667, 0.4179], ["N", 0.8333, 0.1667, 0.4179], ["Ga", 0.0, 0.5, 0.3763], ["Ga", 0.1667, 0.8333, 0.3763], ["Ga", 0.0, 0.0, 0.3763], ["Ga", 0.1667, 0.3333, 0.3763], ["Ga", 0.3333, 0.6667, 0.3763], ["Ga", 0.3333, 0.1667, 0.3763], ["Ga", 0.5, 0.5, 0.3763], ["Ga", 0.6667, 0.8333, 0.3763], ["Ga", 0.5, 0.0, 0.3763], ["Ga", 0.6667, 0.3333, 0.3763], ["Ga", 0.8333, 0.6667, 0.3763], ["Ga", 0.8333, 0.1667, 0.3763], ["N", 0.1667, 0.6667, 0.3626], ["N", 0.3333, 1.0, 0.3626], ["N", 0.1667, 0.1667, 0.3626], ["N", 0.3333, 0.5, 0.3626], ["N", 0.5, 0.8333, 0.3626], ["N", 0.5, 0.3333, 0.3626], ["N", 0.6667, 0.6667, 0.3626], ["N", 0.8333, 1.0, 0.3626], ["N", 0.6667, 0.1667, 0.3626], ["N", 0.8333, 0.5, 0.3626], ["N", 0.0, 0.8333, 0.3626], ["N", 1.0, 0.3333, 0.3626], ["H", 0.3333, 1.0, 0.3409], ["H", 0.1667, 0.1667, 0.3409], ["H", 0.3333, 0.5, 0.3409], ["H", 0.5, 0.8333, 0.3409], ["H", 0.6667, 0.6667, 0.3409], ["H", 0.6667, 0.1667, 0.3409], ["H", 0.8333, 0.5, 0.3409], ["H", 0.0, 0.8333, 0.3409], ["H", 1.0, 0.3333, 0.3409], ["Ga", 0.9982, 0.5012, 0.999], ["Ga", 0.1669, 0.832, 0.0016], ["Ga", 0.0014, 0.9994, 0.0009], ["Ga", 0.1705, 0.3368, 0.0012], ["Ga", 0.3335, 0.6695, 0.0007], ["Ga", 0.3365, 0.166, 0.0005], ["Ga", 0.4975, 0.4969, 0.9997], ["Ga", 0.6593, 0.8282, 0.0004], ["Ga", 0.5071, 0.0033, 0.0004], ["Ga", 0.6708, 0.3325, 0.9976], ["Ga", 0.8312, 0.6654, 0.9999], ["Ga", 0.8341, 0.1632, 0.9987], ["N", 0.1644, 0.6645, 0.014], ["N", 0.337, 0.9984, 0.0139], ["N", 0.1687, 0.1682, 0.0142], ["N", 0.335, 0.5027, 0.0135], ["N", 0.4987, 0.8339, 0.0149], ["N", 0.504, 0.3334, 0.0126], ["N", 0.6626, 0.6636, 0.0142], ["N", 0.8314, 0.9954, 0.0128], ["N", 0.673, 0.17, 0.0135], ["N", 0.8325, 0.4987, 0.0131], ["N", 0.9997, 0.8329, 0.0138], ["N", 0.9998, 0.3336, 0.0125], ["Ga", 0.1661, 0.666, 0.0554], ["Ga", 0.3344, 0.9998, 0.0553], ["Ga", 0.1672, 0.1669, 0.0555], ["Ga", 0.3342, 0.5007, 0.0553], ["Ga", 0.4999, 0.8336, 0.0557], ["Ga", 0.5014, 0.3337, 0.0547], ["Ga", 0.6661, 0.6662, 0.0552], ["Ga", 0.8327, 0.9993, 0.0549], ["Ga", 0.6679, 0.1677, 0.0549], ["Ga", 0.8329, 0.4994, 0.0547], ["Ga", 0.9995, 0.8329, 0.0554], ["Ga", 0.9995, 0.3335, 0.0547], ["N", 0.0, 0.5, 0.0689], ["N", 0.1667, 0.8333, 0.0689], ["N", 0.0, 0.0, 0.0689], ["N", 0.1667, 0.3333, 0.0689], ["N", 0.3333, 0.6667, 0.0689], ["N", 0.3333, 0.1667, 0.0689], ["N", 0.5, 0.5, 0.0689], ["N", 0.6667, 0.8333, 0.0689], ["N", 0.5, 0.0, 0.0689], ["N", 0.6667, 0.3333, 0.0689], ["N", 0.8333, 0.6667, 0.0689], ["N", 0.8333, 0.1667, 0.0689], ["Ga", 0.0, 0.5, 0.1106], ["Ga", 0.1667, 0.8333, 0.1106], ["Ga", 0.0, 0.0, 0.1106], ["Ga", 0.1667, 0.3333, 0.1106], ["Ga", 0.3333, 0.6667, 0.1106], ["Ga", 0.3333, 0.1667, 0.1106], ["Ga", 0.5, 0.5, 0.1106], ["Ga", 0.6667, 0.8333, 0.1106], ["Ga", 0.5, 0.0, 0.1106], ["Ga", 0.6667, 0.3333, 0.1106], ["Ga", 0.8333, 0.6667, 0.1106], ["Ga", 0.8333, 0.1667, 0.1106], ["N", 0.1667, 0.6667, 0.1242], ["N", 0.3333, 1.0, 0.1242], ["N", 0.1667, 0.1667, 0.1242], ["N", 0.3333, 0.5, 0.1242], ["N", 0.5, 0.8333, 0.1242], ["N", 0.5, 0.3333, 0.1242], ["N", 0.6667, 0.6667, 0.1242], ["N", 0.8333, 1.0, 0.1242], ["N", 0.6667, 0.1667, 0.1242], ["N", 0.8333, 0.5, 0.1242], ["N", 0.0, 0.8333, 0.1242], ["N", 1.0, 0.3333, 0.1242], ["Ga", 0.1667, 0.6667, 0.1659], ["Ga", 0.3333, 1.0, 0.1659], ["Ga", 0.1667, 0.1667, 0.1659], ["Ga", 0.3333, 0.5, 0.1659], ["Ga", 0.5, 0.8333, 0.1659], ["Ga", 0.5, 0.3333, 0.1659], ["Ga", 0.6667, 0.6667, 0.1659], ["Ga", 0.8333, 1.0, 0.1659], ["Ga", 0.6667, 0.1667, 0.1659], ["Ga", 0.8333, 0.5, 0.1659], ["Ga", 0.0, 0.8333, 0.1659], ["Ga", 1.0, 0.3333, 0.1659], ["N", 0.0, 0.5, 0.1796], ["N", 0.1667, 0.8333, 0.1796], ["N", 0.0, 0.0, 0.1796], ["N", 0.1667, 0.3333, 0.1796], ["N", 0.3333, 0.6667, 0.1796], ["N", 0.3333, 0.1667, 0.1796], ["N", 0.5, 0.5, 0.1796], ["N", 0.6667, 0.8333, 0.1796], ["N", 0.5, 0.0, 0.1796], ["N", 0.6667, 0.3333, 0.1796], ["N", 0.8333, 0.6667, 0.1796], ["N", 0.8333, 0.1667, 0.1796], ["Ga", 0.0, 0.5, 0.2212], ["Ga", 0.1667, 0.8333, 0.2212], ["Ga", 0.0, 0.0, 0.2212], ["Ga", 0.1667, 0.3333, 0.2212], ["Ga", 0.3333, 0.6667, 0.2212], ["Ga", 0.3333, 0.1667, 0.2212], ["Ga", 0.5, 0.5, 0.2212], ["Ga", 0.6667, 0.8333, 0.2212], ["Ga", 0.5, 0.0, 0.2212], ["Ga", 0.6667, 0.3333, 0.2212], ["Ga", 0.8333, 0.6667, 0.2212], ["Ga", 0.8333, 0.1667, 0.2212], ["N", 0.1667, 0.6667, 0.2349], ["N", 0.3333, 1.0, 0.2349], ["N", 0.1667, 0.1667, 0.2349], ["N", 0.3333, 0.5, 0.2349], ["N", 0.5, 0.8333, 0.2349], ["N", 0.5, 0.3333, 0.2349], ["N", 0.6667, 0.6667, 0.2349], ["N", 0.8333, 1.0, 0.2349], ["N", 0.6667, 0.1667, 0.2349], ["N", 0.8333, 0.5, 0.2349], ["N", 0.0, 0.8333, 0.2349], ["N", 1.0, 0.3333, 0.2349], ["H", 0.3333, 1.0, 0.2566], ["H", 0.1667, 0.1667, 0.2566], ["H", 0.3333, 0.5, 0.2566], ["H", 0.5, 0.8333, 0.2566], ["H", 0.6667, 0.6667, 0.2566], ["H", 0.6667, 0.1667, 0.2566], ["H", 0.8333, 0.5, 0.2566], ["H", 0.0, 0.8333, 0.2566], ["H", 1.0, 0.3333, 0.2566], ["Al", 0.1515, 0.5877, 0.8787], ["O", 0.3268, 0.707, 0.8671], ["O", 0.0128, 0.5392, 0.9599], ["O", 0.6233, 0.0404, 0.7886], ["Sn", 0.7502, 0.2193, 0.817], ["Al", 0.9589, 0.7941, 0.6561], ["O", 0.6817, 0.6959, 0.9131], ["O", 0.6453, 0.5804, 0.8147], ["Al", 0.7252, 0.0331, 0.7083], ["O", 0.6079, 0.7806, 0.9621], ["Al", 0.4845, 0.472, 0.8321], ["O", 0.0846, 0.4103, 0.8753], ["Al", 0.4936, 0.8421, 0.9438], ["O", 0.6009, 0.4043, 0.7745], ["O", 0.6494, 0.4783, 0.6691], ["O", 0.6819, 0.3113, 0.958], ["O", 0.7698, 0.7625, 0.7704], ["O", 0.7903, 0.7504, 0.6775], ["O", 0.7065, 0.4375, 0.7218], ["O", 0.1591, 0.8398, 0.9616], ["Al", 0.6686, 0.6717, 0.6493], ["Sn", 0.3175, 0.3913, 0.9282], ["Al", 0.4448, 0.9974, 0.7995], ["Al", 0.689, 0.1188, 0.9349], ["O", 0.0959, 0.911, 0.7595], ["O", 0.3138, 0.5356, 0.7272], ["O", 0.631, 0.6414, 0.7193], ["O", 0.9087, 0.9621, 0.8948], ["O", 0.6452, 0.9464, 0.918], ["O", 0.273, 0.9511, 0.8183], ["O", 0.4913, 0.4946, 0.959], ["O", 0.8342, 0.2666, 0.9141], ["O", 0.547, 0.1745, 0.8196], ["O", 0.098, 0.6782, 0.8514], ["O", 0.3565, 0.2387, 0.6357], ["Al", 0.785, 0.8207, 0.7122], ["O", 0.1664, 0.1229, 0.861], ["O", 0.0911, 0.6244, 0.9117], ["Al", 0.3691, 0.9975, 0.9058], ["O", 0.3291, 0.7005, 0.9621], ["Sn", 0.2144, 0.3187, 0.714], ["O", 0.0744, 0.3268, 0.7395], ["O", 0.3536, 0.6984, 0.6359], ["O", 0.128, 0.5805, 0.7807], ["O", 0.9011, 0.1776, 0.6392], ["O", 0.664, 0.3031, 0.6355], ["Al", 0.4409, 0.6315, 0.8708], ["O", 0.8794, 0.0544, 0.7644], ["O", 0.9387, 0.8591, 0.8171], ["O", 0.3906, 0.8245, 0.8138], ["O", 0.399, 0.1021, 0.7749], ["Al", 0.0292, 0.3541, 0.6548], ["O", 0.2592, 0.2106, 0.7394], ["O", 0.8923, 0.6289, 0.7808], ["O", 0.8573, 0.1509, 0.959], ["O", 0.8997, 0.7563, 0.7225], ["O", 0.9536, 0.4515, 0.6369], ["Al", 0.9053, 0.3094, 0.8776], ["O", 0.1822, 0.398, 0.6336], ["O", 0.3649, 0.3903, 0.6835], ["O", 0.9859, 0.9693, 0.641], ["O", 0.9216, 0.6096, 0.6752], ["Al", 0.4572, 0.715, 0.8052], ["O", 0.6116, 0.0129, 0.6818], ["O", 0.6325, 0.7825, 0.8675], ["O", 0.5011, 0.5367, 0.6358], ["Sn", 0.7573, 0.7679, 0.836], ["O", 0.6994, 0.4597, 0.9148], ["Al", 0.1803, 0.0032, 0.9492], ["Al", 0.6504, 0.6542, 0.9493], ["Al", 0.7297, 0.8691, 0.8994], ["O", 0.5355, 0.0094, 0.6351], ["Al", 0.0848, 0.83, 0.7228], ["O", 0.5616, 0.0046, 0.9632], ["O", 0.1695, 0.3346, 0.9612], ["O", 0.4883, 0.7227, 0.7671], ["Al", 0.0219, 0.1748, 0.9469], ["Sn", 0.6918, 0.9009, 0.7729], ["O", 0.7794, 0.3044, 0.6809], ["Al", 0.9497, 0.0792, 0.6633], ["Sn", 0.3109, 0.1051, 0.8439], ["O", 0.1216, 0.211, 0.9154], ["O", 0.4715, 0.7074, 0.6849], ["O", 0.5377, 0.136, 0.9166], ["O", 0.8862, 0.3009, 0.7858], ["Sn", 0.342, 0.5375, 0.6595], ["O", 0.3542, 0.9777, 0.8684], ["O", 0.8557, 0.9971, 0.6951], ["Sn", 0.8852, 0.4692, 0.9248], ["Al", 0.9086, 0.2197, 0.7555], ["Al", 0.9476, 0.8139, 0.7812], ["O", 0.7728, 0.18, 0.7297], ["O", 0.643, 0.8307, 0.8133], ["Al", 0.6744, 0.5659, 0.8895], ["Al", 0.9113, 0.5695, 0.8499], ["Al", 0.4703, 0.3261, 0.6637], ["O", 0.5213, 0.5064, 0.8684], ["O", 0.1097, 0.8832, 0.6834], ["Al", 0.7999, 0.445, 0.6573], ["O", 0.0372, 0.0285, 0.9609], ["Al", 0.7892, 0.3453, 0.7187], ["Al", 0.6124, 0.1545, 0.6613], ["O", 0.815, 0.6796, 0.6311], ["O", 0.6534, 0.8738, 0.7281], ["Al", 0.7447, 0.5833, 0.7027], ["O", 0.3513, 0.8494, 0.923], ["O", 0.4613, 0.1619, 0.6775], ["O", 0.4069, 0.5779, 0.8303], ["O", 0.4238, 0.3086, 0.9135], ["Al", 0.5561, 0.2945, 0.9306], ["O", 0.3352, 0.857, 0.6735], ["O", 0.6413, 0.8166, 0.6383], ["O", 0.8049, 0.1795, 0.853], ["O", 0.875, 0.4554, 0.8788], ["O", 0.2774, 0.9762, 0.7224], ["Al", 0.7106, 0.5793, 0.7789], ["Al", 0.28, 0.8143, 0.8438], ["O", 0.3336, 0.1463, 0.962], ["Al", 0.4963, 0.6806, 0.7247], ["O", 0.3998, 0.293, 0.8211], ["Al", 0.9415, 0.4944, 0.784], ["Al", 0.3123, 0.9944, 0.6862], ["O", 0.8094, 0.647, 0.8627], ["Al", 0.4968, 0.8547, 0.6585], ["O", 0.7985, 0.6591, 0.9623], ["O", 0.1492, 0.5128, 0.6775], ["O", 0.1359, 0.696, 0.7174], ["Sn", 0.1379, 0.6906, 0.6722], ["Al", 0.1941, 0.7149, 0.9424], ["Sn", 0.1403, 0.5432, 0.7405], ["Al", 0.0901, 0.0639, 0.894], ["O", 0.2013, 0.0018, 0.912], ["O", 0.0687, 0.2431, 0.6807], ["O", 0.8547, 0.4484, 0.8207], ["O", 0.0959, 0.7714, 0.6356], ["O", 0.3632, 0.5593, 0.9056], ["Al", 0.2609, 0.0641, 0.7511], ["O", 0.9289, 0.4461, 0.7429], ["Al", 0.4949, 0.2622, 0.793]]}, "definitions": "The barrier for holes is the channel's valence edge less the insulator's, and that for electrons is the insulator's conduction edge less the channel's. By our own rule, the glass's valence edge passes over one filled level for every 20 anions, which in oxides usually puts it 0.2 to 0.7 eV under the highest, and with nitrogen can put it further. Its conduction edge passes over up to as many empty levels that are spread over fewer than ten atoms.", "run_times": ["r²SCAN and HSE06 on the channel's crystal (4 atoms): 11 s on 16 vCPUs (Intel Xeon).", "melt, quench and vibrations of the glass with PET-MAD, 6 runs (117 atoms): 1,785 to 2,084 s each on 4 vCPUs (AMD EPYC, Intel Xeon).", "r²SCAN relaxation of the glass in the DFT code, 6 runs (117 atoms): 78 to 272 s each on 16 vCPUs (AMD EPYC).", "levels of the glass in the DFT code, once with HSE06 and twice with dielectric-dependent PBE0, 6 runs (117 atoms): 164 to 583 s each on 16 vCPUs (AMD EPYC, Intel Xeon).", "melt and quench of the insulator on the channel with PET-MAD, 10 runs (307 atoms): 689 to 3,049 s each on 16 vCPUs (AMD EPYC, Intel Xeon).", "r²SCAN relaxation of the stack in the DFT code, 10 runs (397 atoms): 289 to 475 s each on 16 vCPUs (AMD EPYC, Intel Xeon)."]}